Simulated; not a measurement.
{"formula": "MgZnSe2", "space_group": "P-4m2", "property": "phonon-limited carrier mobility", "of": {"carriers": "electrons"}, "method": {"name": "Iterated Boltzmann equation with all phonons and electron–phonon matrix elements in PBEsol at the structure given, dipoles and quadrupoles included, on bands that our own script fitted to HSE06's, without spin–orbit coupling", "program": "ABINIT 10.8.3, and our DFT code for HSE06's bands", "known_error": "It leaves out defects, dopants and two-phonon scattering, and in our tests on ten mobilities it gave 0.7 to 3.2 times the measured value, and typically 1.7 times."}, "notes": ["The mobility is the ordered model's. Order can split the bands' edges, and scattering by disorder is left out, so the disordered alloy's may be several times lower.", "The conductivity mass is the harmonic mean over three axes.", "Values without an axis are means over directions.", "The acoustic phonons' share is that of the resistivity's mean over directions, on the coarser mesh of wavevectors.", "The remaining notes are on the crystal's structure and ground state.", "The gap in r²SCAN+rVV10 is typically 20 to 30% too narrow, by our tests."], "caution": "The crystal's structure or ground state is in some doubt; see the notes after the results.", "structure": {"cell": {"a": 4.08, "c": 5.817}, "sites": [["Mg", "1a", 0, 0, 0], ["Zn", "1c", 0.5, 0.5, 0.5], ["Se", "2g", 0, 0.5, 0.2629]], "relaxed_in": "r²SCAN+rVV10", "starting_structure": "an ordered model of a disordered alloy, made by putting other elements into a structure from the Materials Project or the Crystallography Open Database and relaxing it with the learned potential PET-OMat"}, "values": {"drift_mobility_300K_cm2_per_V_s": 450, "drift_mobility_by_axis_300K_cm2_per_V_s": {"a": 450, "c": 440}, "weighted_mobility_300K_cm2_per_V_s": 32, "diffusion_coefficient_300K_cm2_per_s": 12, "momentum_relaxation_time_300K_fs": 46, "acoustic_branches_share_of_resistance_to_nearest_5_percent": 0, "conductivity_mass_300K_in_electron_masses": 0.18, "conductivity_mass_by_axis_300K_in_electron_masses": {"a": 0.18, "c": 0.19}, "density_of_states_mass_of_all_valleys_300K_in_electron_masses": 0.17, "effective_density_of_states_300K_1e19_per_cm3": 0.18, "modelled_seebeck_coefficient_at_1e18_per_cm3_300K_microvolt_per_K": -230, "modelled_highest_power_factor_300K_microwatt_per_cm_K2": 4.1, "electronic_permittivity": 5.0, "static_permittivity": 7.8, "highest_phonon_energy_meV": 43}, "ground_state": {"method": "r²SCAN+rVV10", "program": "our DFT code", "energy_above_hull_meV_per_atom": 30, "magnetic_order": "none"}, "notes_on_the_results": {"notes": ["The electrons lie in one valley at Γ.", "The permittivities are PBEsol's, with its gap widened by 1.19 eV, as much as HSE06 widens it between PBEsol's edges. 1/ε∞ − 1/ε₀, together with the polar phonons' energy, sets how strongly those of long wavelength scatter. At shorter wavelengths the scattering keeps more of PBEsol's own screening.", "The Seebeck coefficient and the power factor are from a model with these carriers alone, in which the conductivity is a power of the energy, fitted to the Boltzmann equation's solution. The power factor is the highest within the doping that the model covers, at about 2 × 10¹⁸ per cm³. The model leaves out scattering by dopants, screening by their carriers, and phonon drag. In our tests on 19 samples of seven crystals, within the doping that it covers, the model gave 0.3 to 1.4 times the measured Seebeck coefficients, and typically 0.8 times. It gave 1.2 to 6 times four measured power factors.", "With PBEsol's own bands (conductivity mass 0.15 mₑ) and electronic permittivity (5.9), the mobility would be about 1.6 times as high. With a third as many wavevectors for the carriers, the mobility is 8% higher.", "The remaining notes are on the crystal's structure and ground state.", "Another structure of this formula, one from Alexandria in space group Pna2_1, lies 6 meV per atom below the crystal."]}, "run_times": {"this_property": ["ABINIT, PBEsol search for band valleys with its ground state (4 atoms): 1.9 min on 32 vCPUs (Intel Xeon).", "ABINIT, PBEsol DFPT electron–phonon coupling with its ground state and iterative Boltzmann mobilities (4 atoms, 48-point q-mesh, k-meshes up to 98×98×68 near the band edge): 14 min on 60 vCPUs (AMD EPYC)."]}}